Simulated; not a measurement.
{"formula": "La2CrO2Se2", "space_group": "P-1", "property": "altermagnetism and spin splitting", "method": {"name": "r²SCAN", "program": "dft", "known_error": "Its classing of a given order agreed with a second analysis for all 137 antiferromagnets in our tests, so it is as sure as the calculated order and structure."}, "notes": ["These values belong to the calculated collinear order, which may well not be the real one, and another order would have others.", "The remaining notes are on the crystal's structure and ground state.", "r²SCAN can choose the wrong magnetic order, or give one to a crystal that really has none.", "r²SCAN puts the magnetic metals Cr, Fe and Co too low in energy beside many of their compounds, so this crystal's energy above the hull may be too high."], "caution": "The crystal's structure or ground state is in some doubt; see the notes after the results.", "structure": {"cell": {"a": 3.992, "b": 6.1, "c": 6.68, "alpha": 68.43, "beta": 74.63, "gamma": 71.09}, "sites": [["La", "2i", 0.2061, 0.3548, 0.2552], ["Cr", "1a", 0, 0, 0], ["O", "2i", 0.1905, 0.691, 0.9206], ["Se", "2i", 0.4042, 0.7988, 0.3146]], "relaxed_in": "r²SCAN", "starting_structure": "a calculated one from the Open Quantum Materials Database"}, "values": {"is_altermagnet": false, "largest_spin_moment_within_a_sphere_μB": 2.99}, "ground_state": {"method": "r²SCAN", "program": "dft", "energy_above_hull_meV_per_atom": 7, "magnetic_order": "antiferromagnetic"}, "notes_on_the_results": {"notes": ["In the calculated order, spins are opposed in all of the Cr–Cr pairs at 3.99 Å. The real crystal's pattern can be another.", "It isn't an altermagnet, since a translation takes one spin's atoms to the other's, which makes the two spins' bands the same at every k-point. None of the orders that were searched is one.", "The remaining notes are on the crystal's structure and ground state.", "The crystal's relaxation began in space group C2/m with 7 atoms in the primitive cell, and didn't keep that symmetry.", "The pattern of the opposed spins is in doubt, since the order that was lowest in rougher runs seems to lack a change of structure by which the ground state gained.", "Without a U, the gap in r²SCAN of a compound with moments on an open d shell can be several times too narrow."]}}